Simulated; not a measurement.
{"material": "amorphous SiO₂/largely crystalline HfO₂ with an oxide layer of 50% Be and 50% C, at 3.6×10¹⁴ cations/cm²", "family": "thinner and thicker dipole layers between amorphous silica and largely crystalline hafnia", "design": {"dopant": "Be", "codopant": "C", "share": 50, "cations": 4}, "added_cations_1e14_per_cm2": {"Be": 1.81, "C": 1.81}, "method": "Learned potentials made this structure. NEP89 quenched the two films, and PET-MAD relaxed them, and then, with every mass set to 25 u, melted the middle of the stack at 5000 K, held it at 3200 K for 4.5 ps, cooled it to 1400 K in 9 ps and then to 100 K, and relaxed it. r²SCAN at 500 eV (PAW, Γ point, dipole correction) then relaxed it for up to 12 steps, towards 0.12 eV/Å. Atoms tagged 0 stayed where the potentials put them, and those tagged 2 moved as one body. The undoped stacks' and crystalline oxides' values were calculated beforehand in the DFT code, with the same PAW files. A threshold shift is the vacuum step of a blank, which is the same stack with a layer of HfO₂, less this stack's. In trials with C alone, at eight cations a cell, no chain of bonds joined the silica to the hafnia in 12 of 16 cells. The shift of such a cell is that of two separate faces with the oxide between them, and not of a bonded gate stack. About half of the carbon was free CO₂. The blank's layer has as many cations as this one. What HSE06 adds to the blank is taken from a blank with eight. No cell was tested for whether bonds still join the silica to the hafnia.", "check_against_measurements": "At this dose the method failed its check. With La, Al and Y, mean shifts from the blank were 0.165 V off, where predicting no shift gives 0.166, though the three came out in the measured order. From the stack with no layer, which wasn't the check's zero, they were 0.05 V off. The measured values were interpolated or scaled from other doses, and the other elements and quantities are unchecked at this one. No measured shift was compared for Be. No measured shift was compared for C.", "limits": "There is no silicon channel, gate metal or fixed charge, and the layer was put at the interface by hand. The potentials have no explicit long-range electrostatics. PET-MAD's energies favour large dipoles more than r²SCAN's do, so it probably exaggerates differences between layers. The slab's free faces can set its gap. The melt's height is fixed by an assumed volume for each oxide, which the added thickness mostly repeats.", "note": "This is one small glass. Its step scatters from glass to glass by 0.6 to 1.2 V, depending on the layer, so only the mean of many is a prediction. A state's shares are as the DFT code divides it among the atoms, and another division would give other shares.", "zero_of_the_shifts": "The blank only adds HfO₂ to HfO₂, which should shift nothing, yet its vacuum step lies 0.21 ± 0.05 V from that of the stack with no layer, for an unknown cause. So the zero of these shifts is unsure by about that much, and those from the blank were mostly more negative than the measured ones. This layer's mean shift is negative from the blank and positive from the stack with no layer, so the calculation doesn't show which way it moves a threshold.", "threshold_shift_of_all_cells_V": {"mean": -0.078, "standard_error": 0.097, "cells": 120, "mean_from_the_stack_with_no_layer": 0.145}, "r2SCAN": {"vacuum_step_hafnia_less_silica_eV": -0.424, "slab_gap_eV": 4.242, "highest_filled_state_shares": {"Si": 0.0, "O": 0.95, "Hf": 0.04, "Be": 0.0, "C": 0.0}, "lowest_empty_state_shares": {"Si": 0.01, "O": 0.48, "Hf": 0.5, "Be": 0.0, "C": 0.0}, "threshold_shift_V": -0.075, "largest_force_left_eV_per_angstrom": 0.055, "dopants": {"Be": {"effective_coordination_number": 3.72, "oxygen_bond_angstrom": 1.661, "share_of_its_oxygens_on_Si": 0.25, "share_of_its_oxygens_on_Hf": 0.88}, "C": {"effective_coordination_number": 2.97, "oxygen_bond_angstrom": 1.272, "share_of_its_oxygens_on_Si": 0.5, "share_of_its_oxygens_on_Hf": 0.5}}, "Si_O_Si_bridges": 40, "oxygens_on_one_Si": 16, "O_O_bonds": 0}, "structure_from_the_learned_potentials": {"cell_angstrom": [10.5, 10.5, 29.0], "elements": "Si O O Si Si Si Si O O Si Si O Si O O O O O O Si O O Si O O O O Si O Si O Si O O O O O O Si O O O Si O Si O Si Si O Si O Si Si O O Si O O O O O O O Si O Si O O O O O O O O O O Hf O O O O O O Hf Hf O Hf Hf Hf Hf O Hf O O Hf Hf Hf O O O O O O Hf Hf O O O O O O O Hf O O Hf O O O O O Hf O Hf O O O O O O O Hf O Hf O Hf Hf O O O Hf O Hf Hf Be O C O Be O O O C O", "tags": "1110011111001010100011011001101010001010101110000111001010011011011101011112112112111111121112112111212211211121221112212111221212211211211122111111111111", "positions_angstrom": [[9.431, 8.338, 13.098], [3.795, 3.877, 11.248], [2.421, 6.697, 14.822], [3.596, 3.694, 6.843], [5.059, 10.08, 8.663], [5.884, 6.508, 14.006], [0.492, 4.555, 17.6], [10.466, 8.853, 11.974], [8.329, 1.975, 12.29], [2.581, 5.019, 15.275], [6.963, 6.134, 8.43], [6.933, 4.547, 8.721], [0.307, 10.211, 11.215], [4.485, 0.013, 5.452], [6.222, 5.905, 15.462], [4.47, 0.942, 7.966], [1.967, 2.41, 12.552], [0.477, 1.61, 8.11], [4.698, 9.013, 7.515], [1.615, 8.083, 7.302], [2.616, 4.366, 13.831], [10.296, 5.819, 9.59], [4.222, 6.594, 6.796], [10.021, 3.698, 11.252], [7.529, 3.931, 10.995], [10.227, 4.294, 7.452], [6.672, 10.283, 8.829], [3.293, 0.266, 10.834], [1.534, 0.251, 14.271], [5.058, 1.201, 6.449], [8.585, 4.269, 13.524], [3.952, 9.093, 6.051], [9.914, 10.457, 9.901], [4.401, 7.62, 5.515], [2.312, 8.982, 6.092], [0.42, 6.954, 7.229], [1.309, 4.844, 16.235], [8.428, 6.353, 7.728], [4.126, 3.02, 9.866], [5.656, 6.439, 7.538], [1.838, 10.11, 10.756], [4.059, 3.789, 8.39], [0.937, 1.492, 13.433], [3.216, 1.699, 10.085], [7.082, 3.235, 9.592], [4.502, 2.638, 5.999], [7.608, 0.792, 7.93], [0.862, 3.185, 7.927], [8.03, 2.126, 8.802], [7.065, 7.178, 11.535], [10.429, 7.928, 14.384], [0.544, 4.656, 10.439], [9.959, 5.845, 7.968], [2.048, 3.235, 6.826], [8.571, 7.293, 12.174], [10.395, 0.1, 8.363], [6.992, 6.821, 9.938], [1.39, 3.783, 9.353], [3.802, 5.15, 6.194], [4.276, 9.766, 9.998], [0.025, 0.893, 12.249], [8.996, 0.065, 7.501], [10.456, 2.384, 14.39], [2.531, 3.907, 12.289], [0.916, 9.347, 8.102], [8.654, 3.605, 12.069], [5.674, 2.536, 9.945], [6.179, 8.484, 11.803], [6.688, 1.162, 6.614], [1.581, 5.063, 11.604], [2.917, 7.122, 7.71], [6.468, 6.022, 12.599], [3.84, 7.607, 19.972], [9.541, 4.006, 16.981], [1.432, 7.718, 16.909], [6.859, 0.31, 23.548], [7.903, 3.072, 18.119], [8.47, 7.863, 16.55], [8.789, 6.086, 21.908], [1.22, 3.787, 18.857], [4.236, 6.449, 13.593], [10.053, 4.046, 21.166], [8.485, 9.275, 14.024], [1.523, 9.045, 15.3], [8.867, 3.156, 15.162], [6.008, 8.076, 14.44], [2.967, 1.288, 17.823], [5.367, 4.784, 17.338], [0.355, 2.417, 20.332], [5.387, 5.887, 22.417], [8.579, 1.532, 16.564], [5.658, 2.402, 20.493], [9.225, 7.557, 19.753], [3.7, 9.478, 22.376], [7.294, 10.144, 18.947], [10.459, 6.003, 20.59], [7.726, 7.665, 21.201], [2.489, 10.055, 16.871], [5.343, 0.133, 14.867], [3.533, 10.28, 19.302], [6.772, 4.888, 23.391], [4.534, 1.946, 16.808], [0.492, 7.587, 21.672], [5.619, 9.929, 22.357], [2.975, 8.531, 18.274], [6.542, 8.472, 19.632], [7.533, 2.753, 21.458], [6.239, 6.264, 20.668], [10.463, 5.898, 18.399], [3.86, 4.99, 18.605], [2.111, 2.55, 21.292], [3.311, 8.472, 13.939], [2.864, 0.621, 21.12], [6.185, 7.957, 22.528], [6.41, 3.943, 19.04], [6.22, 1.207, 16.173], [6.901, 3.41, 16.386], [6.505, 0.342, 20.74], [4.745, 4.173, 21.394], [3.878, 0.227, 12.315], [3.633, 6.618, 22.919], [3.096, 4.214, 20.184], [1.322, 1.982, 16.867], [10.127, 7.92, 17.802], [8.668, 9.344, 21.819], [10.012, 0.878, 21.263], [6.609, 9.863, 17.1], [9.024, 2.474, 23.497], [1.083, 8.471, 19.203], [1.96, 5.712, 20.885], [4.58, 1.364, 21.944], [10.352, 0.878, 17.479], [4.365, 8.079, 16.937], [8.301, 1.002, 22.378], [9.416, 2.103, 18.926], [10.354, 9.365, 20.609], [8.426, 4.129, 22.592], [9.3, 9.874, 18.753], [1.22, 0.885, 19.211], [6.643, 1.523, 18.547], [2.583, 7.745, 21.675], [1.578, 9.676, 21.424], [5.32, 9.697, 13.158], [6.287, 7.868, 16.526], [9.154, 8.776, 15.364], [6.078, 6.517, 18.033], [7.416, 1.459, 13.037], [7.35, 1.858, 14.276], [5.537, 7.12, 19.526], [3.887, 2.335, 19.481], [6.669, 0.62, 12.531], [10.27, 9.65, 16.311], [3.35, 7.222, 14.103], [3.936, 4.703, 15.97]]}, "structure_after_r2SCAN": {"cell_angstrom": [10.5, 10.5, 29.0], "elements": "Si O O Si Si Si Si O O Si Si O Si O O O O O O Si O O Si O O O O Si O Si O Si O O O O O O Si O O O Si O Si O Si Si O Si O Si Si O O Si O O O O O O O Si O Si O O O O O O O O O O Hf O O O O O O Hf Hf O Hf Hf Hf Hf O Hf O O Hf Hf Hf O O O O O O Hf Hf O O O O O O O Hf O O Hf O O O O O Hf O Hf O O O O O O O Hf O Hf O Hf Hf O O O Hf O Hf Hf Be O C O Be O O O C O", "tags": "1110011111001010100011011001101010001010101110000111001010011011011101011112112112111111121112112111212211211121221112212111221212211211211122111111111111", "positions_angstrom": [[9.524, 8.374, 13.076], [3.834, 3.915, 11.204], [2.523, 6.72, 14.695], [3.596, 3.694, 6.843], [5.059, 10.08, 8.663], [6.029, 6.526, 13.961], [0.656, 4.56, 17.522], [10.562, 8.85, 11.941], [8.398, 1.985, 12.245], [2.725, 5.06, 15.2], [6.963, 6.134, 8.43], [6.933, 4.547, 8.721], [0.358, 10.223, 11.197], [4.485, 0.013, 5.452], [6.411, 5.917, 15.399], [4.47, 0.942, 7.966], [2.004, 2.442, 12.496], [0.477, 1.61, 8.11], [4.698, 9.013, 7.515], [1.615, 8.083, 7.302], [2.751, 4.374, 13.774], [10.31, 5.835, 9.583], [4.222, 6.594, 6.796], [10.048, 3.706, 11.217], [7.542, 3.928, 10.986], [10.227, 4.294, 7.452], [6.672, 10.283, 8.829], [3.335, 0.296, 10.831], [1.648, 0.273, 14.203], [5.058, 1.201, 6.449], [8.647, 4.292, 13.482], [3.952, 9.093, 6.051], [9.932, 10.459, 9.903], [4.401, 7.62, 5.515], [2.312, 8.982, 6.092], [0.42, 6.954, 7.229], [1.462, 4.862, 16.159], [8.428, 6.353, 7.728], [4.151, 3.025, 9.852], [5.656, 6.439, 7.538], [1.885, 10.139, 10.741], [4.059, 3.789, 8.39], [1.008, 1.507, 13.393], [3.233, 1.718, 10.068], [7.09, 3.234, 9.588], [4.502, 2.638, 5.999], [7.608, 0.792, 7.93], [0.862, 3.185, 7.927], [8.03, 2.126, 8.802], [7.122, 7.219, 11.501], [10.534, 7.951, 14.347], [0.567, 4.676, 10.428], [9.959, 5.845, 7.968], [2.048, 3.235, 6.826], [8.621, 7.376, 12.142], [10.395, 0.1, 8.363], [7.024, 6.843, 9.915], [1.39, 3.783, 9.353], [3.802, 5.15, 6.194], [4.294, 9.77, 10.005], [0.072, 0.894, 12.238], [8.996, 0.065, 7.501], [10.544, 2.402, 14.355], [2.574, 3.932, 12.243], [0.916, 9.347, 8.102], [8.689, 3.614, 12.035], [5.69, 2.526, 9.937], [6.187, 8.49, 11.764], [6.688, 1.162, 6.614], [1.605, 5.089, 11.589], [2.917, 7.122, 7.71], [6.582, 6.031, 12.545], [4.037, 7.624, 19.874], [9.7, 4.022, 16.916], [1.604, 7.728, 16.819], [7.056, 0.328, 23.462], [8.062, 3.085, 18.059], [8.63, 7.912, 16.5], [8.985, 6.104, 21.822], [1.398, 3.794, 18.769], [4.382, 6.47, 13.546], [10.25, 4.064, 21.081], [8.622, 9.349, 14.007], [1.673, 9.07, 15.234], [8.958, 3.195, 15.114], [6.144, 8.095, 14.387], [3.127, 1.314, 17.741], [5.529, 4.802, 17.258], [0.543, 2.437, 20.254], [5.583, 5.904, 22.332], [8.722, 1.548, 16.508], [5.843, 2.422, 20.409], [9.424, 7.572, 19.674], [3.896, 9.496, 22.29], [7.482, 10.168, 18.869], [10.656, 6.022, 20.517], [7.922, 7.682, 21.116], [2.671, 10.076, 16.78], [5.433, 0.148, 14.838], [3.715, 10.29, 19.204], [6.968, 4.906, 23.306], [4.697, 2.015, 16.75], [0.688, 7.605, 21.586], [5.816, 9.947, 22.272], [3.149, 8.547, 18.187], [6.744, 8.488, 19.528], [7.729, 2.771, 21.373], [6.44, 6.281, 20.582], [10.649, 5.909, 18.316], [4.029, 4.967, 18.525], [2.307, 2.567, 21.207], [3.447, 8.492, 13.842], [3.06, 0.639, 21.035], [6.381, 7.975, 22.442], [6.586, 3.971, 18.972], [6.358, 1.22, 16.116], [7.064, 3.439, 16.323], [6.701, 0.36, 20.655], [4.941, 4.191, 21.309], [3.953, 0.3, 12.3], [3.829, 6.636, 22.834], [3.282, 4.222, 20.125], [1.485, 2.001, 16.777], [10.303, 7.923, 17.732], [8.864, 9.362, 21.734], [10.208, 0.896, 21.177], [6.743, 9.888, 17.044], [9.22, 2.491, 23.412], [1.263, 8.491, 19.116], [2.156, 5.73, 20.8], [4.776, 1.382, 21.859], [10.51, 0.911, 17.4], [4.516, 8.077, 16.835], [8.498, 1.02, 22.293], [9.59, 2.135, 18.858], [10.55, 9.39, 20.534], [8.622, 4.147, 22.507], [9.481, 9.9, 18.681], [1.397, 0.907, 19.112], [6.807, 1.544, 18.481], [2.779, 7.763, 21.59], [1.774, 9.694, 21.338], [5.372, 9.719, 13.134], [6.45, 7.894, 16.459], [9.32, 8.815, 15.324], [6.242, 6.532, 17.955], [7.512, 1.445, 13.003], [7.461, 1.846, 14.241], [5.74, 7.137, 19.444], [4.06, 2.327, 19.416], [6.779, 0.589, 12.5], [10.443, 9.675, 16.254], [3.482, 7.241, 14.014], [4.098, 4.819, 15.882]]}, "run_times": ["melt and quench of 2 cells with the learned potential PET-MAD, 64 runs (154 atoms): 2,190 to 4,213 s each on 4 vCPUs (AMD EPYC, Intel Xeon).", "r²SCAN relaxation, 121 runs (154 atoms): 111 to 4,008 s each on 16 vCPUs (AMD EPYC, Intel Xeon).", "HSE06 single point, 4 runs (154 atoms): 328 to 388 s each on 16 vCPUs (AMD EPYC)."]}